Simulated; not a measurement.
{"formula": "Ti2MnRu", "space_group": "Fm-3m", "property": "Bader charges", "method": {"name": "r²SCAN, with Bader's analysis of the density", "program": "our DFT code", "known_error": "In our tests on over 100 crystals, our DFT code's and VASP's mean charges of an element differed by 0.01 e in the median, and by about 0.3 e at most, in perchlorates, where our DFT code's match a calculation with all the electrons."}, "notes": ["A Bader charge is not an oxidation state: in a salt it's usually smaller, and in an alloy it also counts how the atoms share the space.", "Our own script averages the atoms' charges, and gives any maximum of the density on a bond between two like atoms of a non-metal or metalloid to those atoms.", "Electrons between the atoms, as in an electride, count as an atom's unless the density has a maximum there.", "The remaining notes are on the crystal's structure and ground state.", "r²SCAN can give a metal moments that are too large, or that the real one lacks, and can choose the wrong order."], "values": {"mean_charges_e": {"Ti": 1.29, "Mn": -0.68, "Ru": -1.9}, "mean_basin_volumes_Å3": {"Ti": 9.7, "Mn": 15.2, "Ru": 21.4}}, "structure": {"cell": {"a": 6.071}, "sites": [["Ti", "8c", 0.25, 0.25, 0.25], ["Mn", "4a", 0, 0, 0], ["Ru", "4b", 0.5, 0.5, 0.5]], "relaxed_in": "r²SCAN", "starting_structure": "a calculated one from the Materials Project"}, "ground_state": {"method": "r²SCAN", "program": "our DFT code", "energy_above_hull_meV_per_atom": 27, "magnetic_order": "ferromagnetic"}, "notes_on_the_results": {"notes": ["The remaining notes are on the crystal's structure and ground state.", "Another structure of this formula, one from OQMD in space group P4/mmm, lies 24 meV per atom below the crystal."]}, "run_times": {"this_property": ["Our DFT code, r²SCAN single point with Bader charges (4 atoms, 16×16×16 k-mesh, spin-polarised): 59 s on 4 vCPUs (Intel Xeon)."]}}